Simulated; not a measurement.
{"molecule": "InMe3(OH2)", "what": "The cross section and rate for the ionisation of aquatrimethylindium by electrons, with its polarisability, in the gas", "formula": "C3H11InO", "ligands": {"Me": "methyl", "OH2": "aqua"}, "about": "Each species is calculated as one molecule in vacuum, in its lowest form found. Molecules are chosen to fill series, and some have never been made.", "series": ["The ions of MMe3(OH2), in the gas", "The ions of In(OH2)X3, in the gas", "The ions of InMe3L (L neutral), in the gas", "The ions of InMeₙ(OH2), in the gas"], "method": {"structure": "The lowest form found of the neutral, a singlet, from starts that the learned potential OrbMol-v2 proposed. It was relaxed in ωB97X-D3(BJ), in PySCF.", "cross_section": "The binary-encounter-Bethe (BEB) model of Kim and Rudd (Phys. Rev. A 50, 3954), a formula with no fitted constant, on the binding and kinetic energies of Hartree–Fock orbitals from PySCF 2.15.1. Those are in def2-TZVP. The level with the largest share (100%) of the orbital that ωB97X-D3(BJ)'s ion lacks is moved to ωB97M-V's vertical ionisation energy, as is any that lies above that, and the others keep Hartree–Fock's energies, which are often too deep. The rates depend strongly on those levels, so they're rougher than the peak. It's the total over all the ions that a collision gives, but leaves out excitation followed by autoionisation. Orbitals of like energies are listed together. Atoms beyond Ne have that basis uncontracted, and SBKJC core potentials, after Huo and Kim (Chem. Phys. Lett. 319, 576). Ionisation from those cores is left out.", "on_G₀W₀'s_levels": "The same sum, on ωB97X-D3(BJ)'s orbitals in that basis, with their binding energies from PySCF's G₀W₀ (density-fitted, by analytic continuation), and with no level moved. Each estimates a band of the photoelectron spectrum, without spin–orbit coupling, though beyond about 20 eV a real band often breaks up into satellites. Levels that DFT puts deeper than 40 eV only keep DFT's energies, and are marked so. A level's make-up is Löwdin's, in the free atoms' orbitals.", "dipole_and_polarisability": "ωB97M-V without its VV10 term, in PySCF, with all electrons in x2c-TZVPPall and diffuse functions. The polarisability is the electronic part alone, from the dipole in small static fields."}, "checks_against_measurements": ["On 13 measured peak cross sections of main-group molecules (etchants, CO2 and halides of Si, Ga, Ge and Sn), BEB on Hartree–Fock's levels is off by a mean of 1.54 Å² (20.6%), and it misses the limits that were set beforehand (20% in values, 50% in their differences, and 85% of those with the right sign). Its mean signed error is -9.8%, and its largest is 3.71 Å². Its differences between related molecules are 38% off, and 10 of the 11 that are clearly not zero have the right sign. On those 13, BEB on G₀W₀'s levels is off by 22.7%, and misses the limits too. On 7 more (alcohols, oxides of nitrogen and C2H2), which are too few to judge, the two are off by 12.5% and 20.6%, or 16.1% and 19.5% with a rough value for SiMe4.", "The rates, and the cross sections away from the peak, aren't checked.", "On 240 measured photoelectron bands up to 20 eV, of 50 small closed-shell molecules with no metal (matched in order), G₀W₀ is off by a mean of 0.24 eV (1.6%) and at most 1.0 eV, which passes the limit of 3% that was set beforehand. On 58 measured first bands of closed shells, many with heavy atoms, G₀W₀ is off by a mean of 0.15 eV (1.3%) and at most 0.5 eV, which passes the limit of 3% that was set beforehand. Radicals' aren't checked.", "On 16 measured polarisabilities (of hydrides, halides, three metallocenes and OsO4), ωB97M-V is off by a mean of 0.31 Å³ (3.6%), which passes the limit of 6% that was set beforehand, as do its trends. It had no case like this one, so this counts as unchecked."], "vertical_ionisation_energy_eV": {"ωB97M-V": 8.7, "PBE0-D3(BJ)": 8.43, "r²SCAN-D4": 8.26, "B2GP-PLYP-D3(BJ)": 8.58, "CCSD(T)": 8.72}, "Hartree–Fock_orbitals_[binding_eV,kinetic_eV,electrons]": [[9.4, 31.8, 4, "moved to the ionisation energy"], [12.7, 30.5, 2], [14.0, 25.5, 10], [14.3, 25.2, 2], [15.9, 56.9, 2], [17.7, 56.8, 2], [21.0, 49.2, 2], [23.8, 42.8, 4], [24.3, 39.0, 2], [26.7, 115.6, 10], [38.3, 71.4, 2], [96.0, 89.6, 6], [143.2, 59.7, 2], [304.3, 436.0, 6], [561.2, 794.4, 2]], "BEB_cross_section_Å²": {"10 eV": 0.487, "12 eV": 1.23, "15 eV": 2.69, "20 eV": 6.16, "30 eV": 11.0, "50 eV": 15.1, "70 eV": 16.0, "100 eV": 15.7, "200 eV": 12.6, "500 eV": 7.57, "1000 eV": 4.64}, "its_peak": {"eV": 75, "Å²": 16.1}, "BEB_rate_coefficient_for_Maxwellian_electrons_m³_per_s": {"kT = 2 eV": {"value": 6.3e-16, "with_the_methods'_highest_and_lowest_ionisation_energies": [6.2e-16, 8.3e-16]}, "kT = 3 eV": {"value": 4.2e-15, "with_the_methods'_highest_and_lowest_ionisation_energies": [4.1e-15, 5e-15]}, "kT = 5 eV": {"value": 2.4e-14, "with_the_methods'_highest_and_lowest_ionisation_energies": [2.4e-14, 2.6e-14]}, "kT = 10 eV": {"value": 1.1e-13, "with_the_methods'_highest_and_lowest_ionisation_energies": [1.1e-13, 1.2e-13]}}, "on_G₀W₀'s_levels": {"G₀W₀_levels_[binding_eV,kinetic_eV,electrons,make-up]": [[8.9, 33.2, 4, "77% C 2p"], [11.9, 39.5, 2, "44% C 2p, 27% O 2p"], [13.3, 26.3, 10, "58% C 2p, 38% H 1s"], [13.5, 26.0, 2, "58% C 2p, 38% H 1s"], [14.3, 50.6, 2, "71% O 2p"], [16.2, 56.2, 2, "75% O 2p"], [20.0, 50.4, 2, "69% O 2p, 28% H 1s"], [20.9, 48.8, 4, "41% C 2s, 35% H 1s"], [21.3, 44.4, 2, "43% C 2s, 35% H 1s"], [23.1, 120.0, 4, "99% In 4d"], [23.2, 104.8, 6, "84% In 4d"], [33.6, 71.8, 2, "70% O 2s, 25% H 1s"], [83.8, 89.8, 6, "100% In 4p", "DFT's"], [126.9, 60.5, 2, "98% In 4s", "DFT's"], [278.5, 435.6, 6, "99% C 1s", "DFT's"], [524.5, 793.8, 2, "100% O 1s", "DFT's"]], "BEB_cross_section_Å²": {"10 eV": 0.387, "12 eV": 1.09, "15 eV": 3.0, "20 eV": 6.76, "30 eV": 12.2, "50 eV": 16.6, "70 eV": 17.5, "100 eV": 17.1, "200 eV": 13.7, "500 eV": 8.22, "1000 eV": 5.04}, "its_peak": {"eV": 74, "Å²": 17.5}, "BEB_rate_coefficient_for_Maxwellian_electrons_m³_per_s": {"kT = 2 eV": 6e-16, "kT = 3 eV": 4.3e-15, "kT = 5 eV": 2.5e-14, "kT = 10 eV": 1.3e-13}, "agreement": "Its first level, at 8.85 eV, is 1% above ωB97M-V's vertical ionisation energy without its spin–orbit shift. Its peak is 9% above that on Hartree–Fock's levels, and its rate at kT = 3 eV is 3% above theirs."}, "in_ωB97M-V": {"dipole_moment_D": 2.85, "mean_polarisability_Å³": 13.0}, "atoms_in_ωB97X-D3(BJ)_Å": "In 0.000 0.000 0.000; C 1.607 -0.910 -1.130; H 1.805 -1.933 -0.770; H 1.355 -0.989 -2.200; H 2.549 -0.345 -1.034; C -2.044 -0.548 -0.396; H -2.738 0.246 -0.078; H -2.315 -1.466 0.153; H -2.206 -0.741 -1.468; C 0.498 1.107 1.793; H 1.499 1.566 1.729; H -0.239 1.902 1.995; H 0.502 0.443 2.673; O 0.137 2.057 -1.364; H 0.871 1.938 -1.983; H 0.414 2.769 -0.771", "run_times": ["ωB97X-D3(BJ) relaxations of a neutral species, with its vibrations, and its single points in four functionals and with spin–orbit coupling, and its ions at that structure, its Hartree–Fock orbitals and its dipole in small fields, in PySCF (16 atoms): 408 s on 8 vCPUs (AMD EPYC).", "ωB97X-D3(BJ) single points of a neutral and its cation, with the neutral's Hartree–Fock orbitals and G0W0 levels, in PySCF (16 atoms): 65 s on 4 vCPUs (Intel Xeon)."]}